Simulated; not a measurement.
{"formula": "Nb0.75Mn0.25Rh", "space_group": "P4/mmm", "property": "random alloy", "of": {"alloy": "Nb1-xMnxRh", "x": 0.25}, "method": {"name": "r²SCAN on a special quasirandom cell of 64 atoms, at 0 K and without the entropy of mixing", "program": "The DFT code, and icet 4.0 for the arrangement", "known_error": "We have no test on such alloys, and in our tests on eight alloys of two metals, the mixing energy missed the measured or fitted one by 17 meV per atom on average, and by 48 in Cu–Au."}, "notes": ["Those differ slightly, which adds to the error of any difference between the runs, and can by itself fail a check.", "The cell's spins were started in the antiferromagnetic order that was found for MnRh. No other start was tried, so a lower state may exist, and a real alloy's spins may be disordered. The mixing energy is taken from each end member's own lowest state, which for NbRh has no moments.", "In our tests on metals, r²SCAN made strong magnets' moments 14% too large on average, and gave moments to many that have no magnetic order, which can also shift a mixing energy.", "The distances are means over each shared site's 12 nearest atoms.", "The formation energy is relative to bcc Nb, antiferromagnetic δ-Mn (lower in r²SCAN than its usual form) and fcc Rh.", "Our list of phases has no other structure of this formula, so none was compared."], "structure": {"cell": {"a": 2.883, "c": 3.681}, "sites": [[{"Nb": 0.75, "Mn": 0.25}, "1a", 0, 0, 0], ["Rh", "1d", 0.5, 0.5, 0.5]], "relaxed_in": "r²SCAN", "starting_structure": "one between the relaxed NbRh and MnRh, both begun in the structure of NbRh, which is a measured one from the Crystallography Open Database"}, "values": {"mixing_energy_meV_per_atom": 2.1, "interaction_parameter_eV_per_shared_site": 0.022, "formation_energy_eV_per_atom": -0.442, "net_spin_moment_μB_per_atom": null, "mean_sizes_of_spin_moments_in_atomic_spheres_μB": {"Nb": 0.08, "Mn": 3.87, "Rh": 0.06}, "density_g_per_cm3": 10.11, "volume_Å3_per_atom": 15.3, "volume_above_vegards_law_percent": 0.1, "mean_nearest_neighbour_distances_Å": {"Nb–Nb": 2.87, "Nb–Mn": 2.9, "Nb–Rh": 2.77, "Mn–Mn": 2.91, "Mn–Rh": 2.71}}, "ground_state": {"method": "r²SCAN", "program": "dft", "energy_above_hull_meV_per_atom": 15}, "notes_on_the_results": {"notes": ["MnRh relaxes far from this structure, into space group Pm-3m, and the mixing energy and Vegard's law are taken from that form.", "Among measured and predicted phases the hull is of Nb2Rh (P4_2/mnm), NbRh3 (P6_3/mmc) and Mn2Rh (Cmcm), and lies 13 meV per atom below those end members.", "The mixing energy takes the end members on the cell's own k-points, and would be 2.4 meV per atom with them on their usual meshes. In our tests on small cells of metals, the k-points left errors of up to 4 meV per atom in the mixing energy.", "The structure is the supercell's average, in NbRh's symmetry, and the atoms lie up to 0.29 Å from its sites. A learned potential took the relaxation's first steps, and DFT finished it.", "The cell's net moment of 0.05 μB per atom doesn't count as a value, since it may depend on this one arrangement, and on how its spins were started."]}, "run_times": {"this_property": ["r²SCAN single point, 22 runs: from 4 s (2 atoms, 256 k-points, spin-polarised) to 25 s (2 atoms, 3,840 k-points) on 4 vCPUs (AMD EPYC), summing to 2.8 min.", "r²SCAN single point, 2 runs (8 atoms, spin-polarised): 9 s (500 k-points, light settings) and 59 s (960 k-points) on 16 vCPUs (AMD EPYC).", "r²SCAN single point (64 atoms, 120 k-points, spin-polarised): 6.9 min on 32 vCPUs (AMD EPYC).", "r²SCAN relaxation, 5 runs (2 atoms): from 7 s (1,152 k-points, spin-polarised, 3 steps) to 18 s (3,168 k-points, spin-polarised, 7 steps) on 4 vCPUs (AMD EPYC), summing to 63 s.", "r²SCAN relaxation, 8 runs (spin-polarised): from 8 s (4 atoms, 700 k-points, 8 steps) to 86 s (8 atoms, 2,048 k-points, 5 steps) on 16 vCPUs (AMD EPYC), summing to 3.1 min.", "r²SCAN single point with band energies (2 atoms, 1,372 k-points, bands at 531 k-points): 7 s on 4 vCPUs (AMD EPYC).", "r²SCAN single point with band energies (8 atoms, 2,048 k-points, bands at 213 k-points, spin-polarised): 22 s on 16 vCPUs (AMD EPYC).", "The learned potential PET-OMat, first guess at the structure, which DFT may not use (2 atoms): 13 s on 4 vCPUs (AMD EPYC).", "r²SCAN single point (2 atoms, 1,936 k-points, spin-polarised, light settings): 11 s on 4 vCPUs (AMD EPYC).", "The learned potential PET-OMat, relaxations of the shaken end members, with the choice of their supercell (64 atoms): 22 s on 4 vCPUs (AMD EPYC).", "icet and the learned potential PET-OMat, search for a special quasirandom structure, and its relaxation to start DFT from (64 atoms): 34 s on 4 vCPUs (AMD EPYC).", "r²SCAN relaxation, unconverged (64 atoms, 48 k-points, spin-polarised, 6 steps): 2.0 h on 16 vCPUs (AMD EPYC).", "r²SCAN relaxation (64 atoms, 48 k-points, spin-polarised, 4 steps): 72 min on 16 vCPUs (AMD EPYC).", "Together these used 56 vCPU-hours.", "Its runs, timed or not, include those on its pure end members."]}}